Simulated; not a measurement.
{"formula": "Ca2Rh4InSb3", "space_group": "P-4m2", "property": "Bader charges", "method": {"name": "r²SCAN, with Bader's analysis of the density", "program": "our DFT code", "known_error": "In our tests on over 100 crystals, our DFT code's and VASP's mean charges of an element differed by 0.01 e in the median, and by about 0.3 e at most, in perchlorates, where our DFT code's match a calculation with all the electrons."}, "notes": ["Sites are numbered by element in the order of the structure's list, and are given only where an element's atoms differ by 0.05 e or more.", "A Bader charge is not an oxidation state: in a salt it's usually smaller, and in an alloy it also counts how the atoms share the space.", "Our own script averages the atoms' charges, and gives any maximum of the density on a bond between two like atoms of a non-metal or metalloid to those atoms.", "Electrons between the atoms, as in an electride, count as an atom's unless the density has a maximum there.", "The values leave out spin–orbit coupling."], "structure": {"cell": {"a": 4.366, "c": 11.025}, "sites": [["Ca", "2g", 0, 0.5, 0.2489], ["Rh", "1a", 0, 0, 0], ["Rh", "1b", 0.5, 0.5, 0], ["Rh", "2g", 0, 0.5, 0.6375], ["In", "1c", 0.5, 0.5, 0.5], ["Sb", "1d", 0, 0, 0.5], ["Sb", "2g", 0, 0.5, 0.868]], "relaxed_in": "r²SCAN", "starting_structure": "a calculated one from the Alexandria database"}, "values": {"mean_charges_e": {"Ca": 1.45, "Rh": -0.84, "In": 0.44, "Sb": 0.01}, "charges_of_unlike_sites_e": {"Rh1": -0.6, "Rh2": -0.61, "Rh3": -1.07, "Sb1": -0.03, "Sb2": 0.03}, "mean_basin_volumes_Å3": {"Ca": 14.3, "Rh": 22.6, "In": 19.2, "Sb": 24.0}}, "ground_state": {"method": "r²SCAN", "program": "our DFT code", "energy_above_hull_meV_per_atom": 46, "magnetic_order": "none"}, "run_times": {"this_property": ["Our DFT code, r²SCAN single point with Bader charges (10 atoms, 384 k-points): 57 s on 4 vCPUs (AMD EPYC)."]}}